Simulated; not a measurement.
{"formula": "Ba2TiS4", "space_group": "P2_1/m", "property": "point defect", "of": {"defect": "interstitial Ba"}, "method": {"name": "r²SCAN+rVV10 supercell at one k-point, searched from several starting structures in PBEsol, corrected for its size, and set against HSE06's band edges", "program": "VASP 6.6.1, with our DFT code for the band edges and the permittivity, and pydefect 0.10.1 for the correction"}, "notes": ["Charges from +2 to 0 were calculated, in a supercell of 56 atoms whose images lie 11.5 Å apart. There, at one mean-value k-point, away from Γ, VASP relaxed six defect structures with PBEsol, and then, with r²SCAN+rVV10, the best at each charge that the defect held. A relaxation stops, often at its first step in the second functional, once it is predicted to gain under 4 meV more in the first or 8 meV in the second, and that gain is counted. One that runs out of steps may have up to 50 meV left. The size correction (after Kumagai and Oba) uses a static permittivity of 9.8 to 15.8 by axis.", "Only its likeliest places were calculated, so a lower one may have been missed. Only the nearest neighbours are listed, so longer bonds may be left out. HSE06 often makes so wide a gap too narrow, by a few tenths of an eV or, in the widest, by over 2 eV, so levels may lie further from one edge or both than is given, and one just inside the true gap may be missed. The edges' error also passes into the formation energies of charged states, and of those with a shallow or localised carrier.", "The remaining notes are on the crystal's structure and ground state.", "The gap in r²SCAN+rVV10 is typically 20 to 30% too narrow, by our tests."], "caution": "Some of these results are doubtful; see the notes after them.", "values": {"host_band_gap_eV": 3.3, "stable_charges": [2, 1, 0], "further_charges_may_be_stable": true, "transition_levels": [{"charges": "+2/+1", "above_valence_band_eV": 2.46, "below_conduction_band_eV": 0.84, "kind": "electron localised at the defect"}, {"charges": "+1/0", "above_valence_band_eV": null, "below_conduction_band_eV": null}], "formation_energy_with_fermi_level_at_valence_band_top_eV": {"+2": -0.69, "+1": 1.76, "0": null}, "formation_energy_with_fermi_level_in_mid_gap_eV": 2.61, "growth_for_these_energies": {"favours_the_defect": "most", "chemical_potentials_from_elements_at_0_K_eV": {"Ba": -3.61}, "in_equilibrium_with": ["solid Ba₃TiS₅ from the Materials Project", "solid BaTi₁₂S₁₆ (structure by analogy)"]}, "opposite_growth": {"chemical_potentials_from_elements_at_0_K_eV": {"Ba": -4.95}, "in_equilibrium_with": ["solid BaTiS₃ from Alexandria", "solid BaS₃ from the Materials Project"], "adds_to_formation_energy_eV": 1.34}, "unpaired_electrons": {"+2": 0, "+1": 1}, "capture_of_a_carrier": {"charge_before": 1, "captures": "hole", "zero_phonon_line_eV": 2.46, "relaxation_energy_eV": 0.48, "mean_phonon_energy_meV": 34, "huang_rhys_factor": 14.0, "classical_barrier_to_nonradiative_capture_eV": 2.05, "emission_peak_if_radiative_eV": 1.98, "emission_width_at_300_K_eV": 0.4}}, "structure": {"cell": {"a": 6.809, "b": 6.763, "c": 8.972, "beta": 109.54}, "sites": [["Ba", "2e", 0.2054, 0.25, 0.0388], ["Ba", "2e", 0.299, 0.25, 0.5794], ["Ti", "2e", 0.791, 0.25, 0.2116], ["S", "2e", 0.5777, 0.25, 0.3582], ["S", "2e", 0.63, 0.25, 0.9462], ["S", "4f", -0.0097, 0.0059, 0.7241]], "relaxed_in": "r²SCAN+rVV10", "starting_structure": "a calculated one from the Alexandria database"}, "ground_state": {"method": "r²SCAN+rVV10", "program": "our DFT code", "energy_above_hull_meV_per_atom": 0, "magnetic_order": "none"}, "notes_on_the_results": {"notes": ["Aligned by the mean electrostatic potential, HSE06's valence-band top lies 0.35 eV below r²SCAN+rVV10's, and its conduction-band bottom 0.33 eV above r²SCAN+rVV10's, whose gap is 2.62 eV with the supercell's settings. Unless it is said below, a deep level stays put while those edges move, so its depth changes by that edge's shift.", "At the level (+2/+1) the electron is localised on a single Ti (one with 4 S neighbours). Its energy is taken from the orbital that it fills, in the distorted cell with that orbital empty, since r²SCAN would spread it out, and moves with the conduction-band bottom from r²SCAN to HSE06. The level (+1/0) isn't given: a further electron may well be held like the one before it, but this method can't show how deeply. It isn't known whether the defect can turn negative.", "At a charge of +2, it has 6 S at 2.87 to 3.39 Å and 1 Ba at 3.33 Å, and one Ba atom has moved 1.1 Å away from it. At a charge of +1 the defect has the localised electron. 75% of its orbital is on one Ti. The Ti's 4 bonds to S, of 2.23 to 2.26 Å, lengthen by 0.05 Å.", "From its element at 0 K, whatever else that would form, it costs 3.61 eV less.", "At a charge of +1 the defect can capture a hole from the valence-band top, which frees 2.46 eV. The atoms then move, by 3.0 amu^½ Å in mass-weighted distance, and give 0.48 eV to phonons, so the emission peaks at 1.98 eV. Of that relaxation, 0.24 eV is the correction for the cell's size, mostly for the ions' polarisation beyond it. The motion and its forces are only those within the cell. By the forces that set off that motion, the phonons' mean energy is 34 meV, and so the Huang–Rhys factor is 14. That makes the band 0.30 eV wide at half its height in the cold, and 0.40 eV at 300 K. The two states' parabolas cross 2.0 eV up, which is the classical barrier to capture without light. Any error in HSE06's gap passes into these energies. Stiff modes rule the phonons' mean energy, so the Huang–Rhys factor is a lower bound. The hole is taken from its band's edge, though by this method it first traps itself in this crystal, by perhaps 0.19 eV, which would lower the zero-phonon line by as much. In our tests in GaN, this method's emission peaks were 0.15 to 0.9 eV too low.", "By this method an electron also traps itself in the perfect crystal, by 0.19 eV, so no more than the rest of its depth binds it to the defect.", "These numbers aren't settled, and are only for information. With the Fermi level at the valence-band top, the formation energy came out at 4.87 eV or less at a charge of 0. A bound isn't a run's energy, but that of the next charge with a weakly bound carrier added.", "With the Fermi level less than 0.35 eV above the valence-band top its energy is below zero, so it would form until it had pushed the Fermi level back.", "Another form of this crystal is 3 meV per atom lower, so this one may be unstable to a distortion that this supercell can't hold."], "on_the_method": {"known_error": "This sort of defect wasn't checked systematically, but donors' levels deeper than 0.1 eV were 0.4 eV from measured ones on average, and anion vacancies' 0.6 eV; formation energies were 0.5 eV off for Schottky and Frenkel pairs, nearly all in halides, and a like calculation of neutral oxygen vacancies was 0.8 eV off."}}, "run_times": {"this_property": ["Our DFT code, r²SCAN single point, 2 runs (14 atoms): 12 s (24 k-points) and 25 s (96 k-points) on 4 vCPUs (AMD EPYC).", "Our DFT code, r²SCAN single point with band energies, 3 runs (14 atoms, 24 k-points): from 9 s (bands at 50 k-points) to 17 s (bands at 86 k-points) on 16 vCPUs (AMD EPYC), summing to 36 s.", "Our DFT code, r²SCAN single point with band energies (14 atoms, 24 k-points, bands at 10 k-points): 15 s on 4 vCPUs (AMD EPYC).", "Our DFT code, HSE06 single point with band energies (14 atoms, 24 k-points, bands at 3 k-points): 2.7 min on 16 vCPUs (AMD EPYC).", "Our DFT code, r²SCAN single point with band energies (14 atoms, 72 k-points, bands at 4 k-points): 21 s on 4 vCPUs (Intel Xeon).", "Our DFT code, r²SCAN DFPT Γ-point phonons, permittivity and Born charges with their ground state (14 atoms, 40 k-points, further k-points of its own for the field's response): 42 s on 16 vCPUs (AMD EPYC).", "pydefect, finite-size charge corrections, 13 runs: 2 to 6 s each on 4 vCPUs (Intel Xeon), summing to 34 s.", "Its runs, timed or not, include those on the perfect crystal, and any on an element, but not those behind its hull of competing phases."]}}